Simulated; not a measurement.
{"formula": "Cu2SiTe3", "space_group": "Cc", "property": "point defect", "of": {"defect": "Al on Si's site"}, "method": {"name": "HSE06 supercell at one k-point, with the atoms held where r²SCAN+rVV10 left them after a search in PBEsol, and corrected for its size", "program": "VASP 6.6.1, with our DFT code for the band gap and the permittivities, and pydefect 0.10.1 for the correction"}, "notes": ["Charges from +1 to −1 were calculated, in a supercell of 48 atoms whose images lie 11.0 Å apart. There, at one mean-value k-point, away from Γ, VASP relaxed eight defect structures with PBEsol, and then, with r²SCAN+rVV10, the best at each charge that the defect held. A relaxation stops, often at its first step in the second functional, once it is predicted to gain under 4 meV more in the first or 8 meV in the second, and that gain is counted. One that runs out of steps may have up to 50 meV left. The size correction (after Kumagai and Oba) uses a static permittivity of 11.8 to 14.0 by axis, from our DFT code's perturbation theory with r²SCAN. That functional gives this crystal a direct gap of only 0.52 eV, so the permittivity is a rough one, from a coarse k-mesh that avoids the points of high symmetry.", "Only the nearest neighbours are listed, so longer bonds may be left out.", "A shallow level's depth isn't the hybrid's own, since the model takes its mass and permittivity from the study in r²SCAN.", "The remaining notes are on the crystal's structure and ground state.", "The ground state's two gaps alone don't show whether spin–orbit coupling has inverted the bands.", "r²SCAN+rVV10 puts Cu's and Ag's filled d levels too high, so such a compound's gap is typically 0.6 to 1.1 eV too narrow, and can close.", "With spin–orbit coupling a gap in r²SCAN+rVV10 is usually too narrow, unless the bands are inverted, so it needn't be nearer the real one than the gap without."], "caution": "Some of these results are doubtful; see the notes after them.", "structure": {"cell": {"a": 7.191, "b": 12.532, "c": 7.208, "beta": 108.97}, "sites": [["Cu", "4a", 0, 0.0851, 0], ["Cu", "4a", 0.0127, 0.2534, 0.5045], ["Si", "4a", 0.0219, 0.415, 0.0201], ["Te", "4a", 0.3799, 0.084, 0.1345], ["Te", "4a", 0.3858, 0.2481, 0.6329], ["Te", "4a", 0.391, 0.4151, 0.1265]], "relaxed_in": "r²SCAN+rVV10", "starting_structure": "a calculated one from the Materials Project"}, "values": {"host_band_gap_eV": 0.87, "stable_charges": [0, -1], "transition_levels": [{"charges": "0/-1", "above_valence_band_eV": 0.03, "below_conduction_band_eV": 0.84, "kind": "shallow acceptor"}]}, "ground_state": {"method": "r²SCAN+rVV10", "program": "our DFT code", "energy_above_hull_meV_per_atom": 21, "magnetic_order": "none"}, "notes_on_the_results": {"notes": ["VASP then ran HSE06 on two of the defect's structures and on the perfect cell, with the atoms held. Those are the states that were stable in r²SCAN or might become so, and the hybrid hasn't tested any other charge. The valence-band top is the perfect cell's highest level, moved by r²SCAN's step from its k-point to the true top, and the gap of 0.9 eV is HSE06's by our DFT code. These values leave out spin–orbit coupling, which narrows the ground state's gap by 0.15 eV.", "As the Fermi level rises through the gap, the defect's charge goes from 0 to −1. (0/−1) is shallow: no deeper state of its hole was found, and a hydrogen-like model with a calculated band mass of 0.32 free-electron masses binds it by roughly 0.027 eV. No positive state was found to be stable in the gap.", "Counting from the valence-band top, the study from r²SCAN+rVV10's energies, in the same gap, has (0/−1) shallow, about 0.027 eV from the valence-band top by a hydrogen-like model.", "At a charge of −1, it has 4 Te at 2.56 to 2.70 Å, where Si had 4 Te at 2.51 to 2.63 Å.", "In HSE06 some of the charge is in a band at a charge of 0, so that state is left out.", "These further numbers aren't settled. A state at a charge of 0 isn't counted, since some of the charge is in a band. If it is counted, then by HSE06's own states, at 0 and −1, (0/−1) lies 0.17 eV above the valence-band top. The energy of so spread a hole depends on the cell. At its one k-point, the perfect crystal's highest filled level lies 0.07 eV below the valence-band top, and the hole gains up to 0.11 eV by exchange with itself.", "The remaining notes are on the crystal's structure and ground state.", "Only estimates put some other structures of this formula higher, so one may still be lower. They rest on stored DFT results in our DFT code's r²SCAN, shifted by a fit to the scale of our DFT code's r²SCAN+rVV10. Only the shift depends on structures that a learned potential relaxed."], "on_the_method": {"known_error": "Only two deep acceptors' levels were checked, which were 0.06 and 0.13 eV deeper than measured."}}, "run_times": {"this_property": ["Our DFT code, r²SCAN single point (12 atoms, 36 k-points): 15 s on 4 vCPUs (Intel Xeon 6975P-C).", "Our DFT code, r²SCAN single point (12 atoms, 135 k-points): 18 s on 16 vCPUs (AMD EPYC).", "Our DFT code, r²SCAN single point with band energies (12 atoms, 80 k-points, bands at 146 k-points): 3 s on one H100 GPU.", "Our DFT code, r²SCAN single point with band energies (12 atoms, 80 k-points, bands at 37 k-points): 42 s on 4 vCPUs (Intel Xeon Platinum 8488C).", "Our DFT code, r²SCAN single point with band energies (12 atoms, 80 k-points, bands at 15 k-points): 9 s on 16 vCPUs (AMD EPYC).", "Our DFT code, HSE06 single point with band energies (12 atoms, 60 k-points, bands at 4 k-points): 4.3 min on 16 vCPUs (AMD EPYC).", "Our DFT code, HSE06 single point (12 atoms, 60 k-points): 3.3 min on 16 vCPUs (AMD EPYC).", "Our DFT code, r²SCAN single point with band energies (12 atoms, 4×4×4 k-mesh, bands at 4 k-points): 17 s on 4 vCPUs (Intel Xeon 6975P-C).", "Our DFT code, r²SCAN DFPT permittivity and Born charges with their ground state (12 atoms, 3×3×3 k-mesh): 14 min on 4 vCPUs (Intel Xeon 6975P-C).", "Our DFT code, r²SCAN DFPT Γ-point phonons with their ground state (12 atoms, 3×3×3 k-mesh): 40 min on 16 vCPUs (Intel Xeon).", "pydefect, finite-size charge corrections, 8 runs: 2 to 5 s each on 4 vCPUs (AMD EPYC), summing to 21 s.", "Its runs, timed or not, include those on the perfect crystal, and the semilocal search for the defect's structures."]}}